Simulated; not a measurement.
{"formula": "BaPbTc2O8", "space_group": "C2/m", "property": "relaxed structure and formation energy", "method": {"name": "r²SCAN", "program": "dft", "known_error": "On oxides and halides in our tests, it missed measured formation enthalpies by 0.07 eV per atom and volumes by 1% on average. Its competing phases and elements may have used any of our builds. Put on one zero, their energies agreed within 0.13 meV per atom in nine of ten, but about one magnetic run in fifty ended in another state."}, "notes": ["A learned potential took the relaxation's first steps, and DFT finished it. No distortion of lower symmetry was looked for, except any that an order of spins or orbitals brings, so the crystal may be unstable against one.", "The values with spin–orbit coupling rest on a further run, with no atom moved and the spins started along c. All the others leave it out. In our tests on four compounds of Pb, formation energies lay 0.12 eV per atom below measured enthalpies on average without the coupling, and 0.03 below with it.", "The hull is built from a list of measured and predicted phases of these elements, in the same method. Most of those were relaxed by a learned potential and then loosely by DFT, which in a few left the potential's cell as it was.", "In our tests the cohesive energies of 22 transition metals missed by 0.4 eV per atom on average, and a compound carries its elements' errors in proportion.", "Without spin–orbit coupling, which lowers free atoms of Tl, Pb, Bi and Po, the cohesive energy is too high.", "The density takes Tc's mass number as 98.", "The states at the Fermi level are averaged over about 0.1 eV.", "A label such as O1 counts that element's sites, in the structure's order.", "The formation energy is relative to bcc Ba, fcc Pb, hcp Tc and O₂ molecules.", "Our list of phases has no other structure of this formula, so none was compared.", "Technetium has no stable isotope, so this crystal is radioactive.", "Without a U, r²SCAN can turn an insulating oxide or halide with moments into a metal.", "r²SCAN can give a metal moments that are too large, or that the real one lacks, and can choose the wrong order."], "structure": {"cell": {"a": 10.975, "b": 5.774, "c": 6.572, "beta": 110.23}, "sites": [["Ba", "2a", 0, 0, 0], ["Pb", "2d", 0, 0.5, 0.5], ["Tc", "4i", 0.2207, 0, 0.7032], ["O", "4i", 0.1642, 0, 0.4171], ["O", "4i", 0.3916, 0, 0.789], ["O", "8j", 0.1452, 0.2363, 0.7843]], "relaxed_in": "r²SCAN", "before_relaxation": {"source": "a calculated one from the Alexandria database", "space_group": "C2/m", "cell": {"a": 11.102, "b": 6.057, "c": 6.691, "beta": 109.78}, "sites": [["Ba", "2a", 0, 0, 0], ["Pb", "2d", 0, 0.5, 0.5], ["Tc", "4i", 0.213, 0, 0.69], ["O", "4i", 0.1549, 0, 0.4073], ["O", "4i", 0.3841, 0, 0.7789], ["O", "8j", 0.1412, 0.2322, 0.7744]]}}, "values": {"formation_energy_eV_per_atom": -1.807, "energy_above_hull_meV_per_atom": 93, "cohesive_energy_eV_per_atom": 5.15, "band_gap_eV": 0.0, "states_at_fermi_level_per_eV_per_atom": 0.34, "unenhanced_sommerfeld_coefficient_mJ_per_K2_per_mol_of_atoms": 0.81, "density_g_per_cm3": 5.68, "volume_Å3_per_atom": 16.28, "magnetic_order": "antiferromagnetic", "kind_of_order_is_decided_in_this_method": true, "net_moment_μB_per_formula_unit": 0.0, "formation_energy_with_spin_orbit_eV_per_atom": -1.779, "band_gap_with_spin_orbit_eV": 0.0, "states_at_fermi_level_with_spin_orbit_per_eV_per_atom": 0.36, "dimensions_of_bonding": 3, "is_polar": false, "nearest_neighbours_Å": {"Tc–O": 1.76, "Pb–O": 2.51, "Ba–O": 2.71}, "neighbours": {"Ba": "10 O (2 at 2.71, 4 at 2.82 and 4 at 3.25 Å)", "Pb": "6 O (4 at 2.51 and 2 at 2.57 Å) [PbO₆ octahedron, angles 75 to 105°]", "Tc": "4 O (1 at 1.76 and 3 at 1.77 Å) [TcO₄ tetrahedron, angles 101 to 117°]", "O1": "1 Tc at 1.77 Å and 1 Ba at 2.71 Å", "O2": "1 Tc at 1.76 Å, 1 Pb at 2.57 Å (Tc–O–Pb 119°) and 2 Ba at 3.25 Å", "O3": "1 Tc at 1.77 Å, 1 Pb at 2.51 Å (Tc–O–Pb 119°) and 1 Ba at 2.82 Å"}, "shortest_distances_of_other_pairs_Å": {"Ba–Tc": 3.6, "Pb–Tc": 3.71}, "lowest_mixture_of_other_formulas": [{"formula": "BaTc2O8", "space_group": "C2/m", "share_of_atoms": 0.393, "formation_energy_eV_per_atom": -1.975, "structure_is_from": "Alexandria"}, {"formula": "BaTcO4", "space_group": "I4_1/a", "share_of_atoms": 0.286, "formation_energy_eV_per_atom": -2.254, "structure_is_from": "OQMD"}, {"formula": "Pb4Tc4O13", "space_group": "F-43m", "share_of_atoms": 0.25, "formation_energy_eV_per_atom": -1.562, "structure_is_from": "our own calculations"}, {"formula": "PbO", "space_group": "P4/nmm", "share_of_atoms": 0.071, "formation_energy_eV_per_atom": -1.248, "structure_is_from": "the Materials Project"}], "energy_above_that_mixture_meV_per_atom": 93}, "notes_on_the_results": {"notes": ["Through its 10 O, Ba shares edges with 2 Ba, 4 Pb and 2 Tc, and corners with 6 Tc. Through its 6 O, Pb shares edges with 4 Ba, and corners with 6 Tc. Through its 4 O, Tc shares an edge with 1 Ba, and corners with 3 Ba and 3 Pb."]}, "run_times": {"relaxation_and_ground_state": ["The learned potential PET-MAD, first guess at the structure, which DFT may not use (12 atoms): 16 s on 4 vCPUs (AMD EPYC).", "r²SCAN single point, 6 runs (12 atoms): from 5 s (100 k-points, light settings) to 10 s (100 k-points, spin-polarised, light settings) on 4 vCPUs (AMD EPYC), summing to 47 s.", "r²SCAN single point, 15 runs (spin-polarised): from 4 s (12 atoms, 128 k-points, light settings) to 19 s (24 atoms, 240 k-points) on 16 vCPUs (AMD EPYC), summing to 2.1 min.", "r²SCAN relaxation, 3 runs (spin-polarised): from 13 s (12 atoms, 196 k-points, 6 steps) to 16 s (24 atoms, 96 k-points, 5 steps) on 16 vCPUs (AMD EPYC), summing to 45 s.", "r²SCAN single point with band energies (24 atoms, 240 k-points, bands at 180 k-points, spin-polarised): 40 s on 16 vCPUs (AMD EPYC).", "r²SCAN single point with density of states (24 atoms, 60 k-points, 480-point k-mesh for the density of states, spin-polarised): 20 s on 16 vCPUs (AMD EPYC).", "r²SCAN+SOC single point with density of states (24 atoms, 60 k-points, 480-point k-mesh for the density of states): 83 s on 16 vCPUs (AMD EPYC).", "Together these used 88 vCPU-minutes."]}}